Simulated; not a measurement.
{"formula": "NiTeO2", "space_group": "P1", "property": "electric field gradients and quadrupole couplings", "method": {"name": "r²SCAN+U (U = 2.4 eV on Ni)", "program": "our DFT code", "known_error": "In our tests on 74 crystals, none a known magnet or with a U, 83 quadrupole couplings lay typically 10% from the measured ones, but small ones can be far off, and in four salts with nearly degenerate d orbitals Fe's Mössbauer splittings were mostly 1.6 to 3 times too large."}, "notes": ["The gradients are for atoms at rest. Vzz is the tensor's principal value of largest size. A coupling is the size of eQVzz/h, for the isotope's tabulated quadrupole moment Q (Stone, IAEA, INDC(NDS)-0833, 2021). A site's number counts its element's sites in the structure's order.", "Spin–orbit coupling is left out, which can move the gradients at and beside Te. In our tests it moved some heavy elements' by next to nothing, and Bi's in Bi₂Se₃ by over half.", "The gradients are those of the magnetic state, whose order, uneven filling of the orbitals or slight distortion can give a site a gradient or an asymmetry that the structure's symmetry forbids. Where it makes a site's atoms differ, the largest is given. An NQR line leaves out the hyperfine field of that order, which would split it.", "The remaining notes are on the crystal's structure and ground state.", "In our tests on oxides of divalent Mn or Ni, the gap in r²SCAN with a U was mostly too narrow, by up to 1.8 eV.", "r²SCAN+U can choose the wrong magnetic order, or give one to a crystal that really has none."], "caution": "Some of these results are doubtful; see the notes after them.", "values": {"sites": {"Ni1": {"Vzz_1e21_V_per_m2": 7.0, "asymmetry": 0.64, "isotope": "61Ni", "quadrupole_coupling_size_MHz": 27.4, "highest_NQR_line_MHz": 14.6}, "Ni2": {"Vzz_1e21_V_per_m2": 7.29, "asymmetry": 0.9, "isotope": "61Ni", "quadrupole_coupling_size_MHz": 28.6, "highest_NQR_line_MHz": 16.1}, "Te1": {"Vzz_1e21_V_per_m2": -45.1, "asymmetry": 0.34}, "Te2": {"Vzz_1e21_V_per_m2": 109, "asymmetry": 0.02}, "O1": {"Vzz_1e21_V_per_m2": 10.4, "asymmetry": 0.51, "Vzz_axis": "towards a neighbouring Te", "isotope": "17O", "quadrupole_coupling_size_MHz": 6.45, "highest_NQR_line_MHz": 1.85}, "O2": {"Vzz_1e21_V_per_m2": 9.77, "asymmetry": 0.88, "Vzz_axis": "towards a neighbouring Te", "isotope": "17O", "quadrupole_coupling_size_MHz": 6.05, "highest_NQR_line_MHz": 1.63}, "O3": {"Vzz_1e21_V_per_m2": 9.21, "asymmetry": 0.56, "Vzz_axis": "towards a neighbouring Te", "isotope": "17O", "quadrupole_coupling_size_MHz": 5.7, "highest_NQR_line_MHz": 1.62}, "O4": {"Vzz_1e21_V_per_m2": 11.7, "asymmetry": 0.13, "Vzz_axis": "towards a neighbouring Te", "isotope": "17O", "quadrupole_coupling_size_MHz": 7.24, "highest_NQR_line_MHz": 2.16}}}, "structure": {"cell": {"a": 4.835, "b": 5.254, "c": 5.589, "alpha": 71.31, "beta": 82.61, "gamma": 83.16}, "sites": [["Ni", "1a", 0, 0, 0], ["Ni", "1a", 0.0991, 0.7383, 0.5515], ["Te", "1a", 0.3073, 0.4176, 0.0974], ["Te", "1a", 0.6526, 0.0532, 0.652], ["O", "1a", 0.0189, 0.6035, 0.2592], ["O", "1a", 0.089, 0.3988, 0.8409], ["O", "1a", 0.1999, 0.0575, 0.2625], ["O", "1a", 0.3121, 0.8461, 0.7969]], "relaxed_in": "r²SCAN+U (U = 2.4 eV on Ni)", "starting_structure": "a calculated one from the Alexandria database"}, "ground_state": {"method": "r²SCAN+U", "program": "our DFT code", "energy_above_hull_meV_per_atom": 215, "magnetic_order": "antiferromagnetic"}, "notes_on_the_results": {"notes": ["By Löwdin's projections, O1's p orbital along the axis of Vzz holds 1.50 electrons, and the two across it 1.80 each on average; O2's p orbital along the axis of Vzz holds 1.51 electrons, and the two across it 1.81 each on average; O4's p orbital along the axis of Vzz holds 1.48 electrons, and the two across it 1.79 each on average. These counts move charge from anions to cations, so they compare only between sites with like neighbours, and to about 0.03 electron. In our tests such counts followed large changes of a gradient, but not always those of about 10%.", "The gradient at Ni1 and Ni2 is less sure than the known error says. In our repeats of gradients over 0.3 × 10²¹ V/m² that passed our other checks, our DFT code's and VASP's sizes differed by over a quarter at 17 of 48 sites of Ni and 12 of 44 of Ir, against 4% of all others.", "Where the asymmetry is near 1, Vzz's sign and axis say little.", "The remaining notes are on the crystal's structure and ground state.", "The electrons with a U may settle in several states, and this is the lowest that a search found in this cell."]}, "run_times": {"this_property": ["Our DFT code, r²SCAN+U single point with electric field gradients (16 atoms, 168 k-points, spin-polarised): 2.4 min on 16 vCPUs (Intel Xeon).", "Our DFT code, r²SCAN+U single point (16 atoms, 168 k-points, spin-polarised): 1.8 min on 16 vCPUs (AMD EPYC).", "Together these used 68 vCPU-minutes."]}}